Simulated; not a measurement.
{"formula": "FeRh6Ga", "space_group": "C2/m", "property": "Bader charges", "method": {"name": "r²SCAN, with Bader's analysis of the density", "program": "our DFT code", "known_error": "In our tests on over 100 crystals, our DFT code's and VASP's mean charges of an element differed by 0.01 e in the median, and by about 0.3 e at most, in perchlorates, where our DFT code's match a calculation with all the electrons."}, "notes": ["Sites are numbered by element in the order of the structure's list, and are given only where an element's atoms differ by 0.05 e or more.", "A Bader charge is not an oxidation state: in a salt it's usually smaller, and in an alloy it also counts how the atoms share the space.", "Our own script averages the atoms' charges, and gives any maximum of the density on a bond between two like atoms of a non-metal or metalloid to those atoms.", "Electrons between the atoms, as in an electride, count as an atom's unless the density has a maximum there.", "The remaining notes are on the crystal's structure and ground state.", "r²SCAN puts the magnetic metals Cr, Fe and Co too low in energy beside many of their compounds, so one that has been made can seem unstable, most of all where that element is among its competing phases.", "r²SCAN can give a metal moments that are too large, or that the real one lacks, and can choose the wrong order."], "values": {"mean_charges_e": {"Fe": 0.75, "Rh": -0.23, "Ga": 0.64}, "charges_of_unlike_sites_e": {"Rh1": -0.25, "Rh2": -0.25, "Rh3": -0.19}, "mean_basin_volumes_Å3": {"Fe": 9.9, "Rh": 14.7, "Ga": 10.9}}, "structure": {"cell": {"a": 8.401, "b": 3.814, "c": 7.63, "beta": 117.05}, "sites": [["Fe", "2a", 0, 0, 0], ["Rh", "4i", 0.2488, 0, 0.8756], ["Rh", "4i", 0.2506, 0, 0.3739], ["Rh", "4i", 0.4988, 0, 0.7547], ["Ga", "2c", 0, 0, 0.5]], "relaxed_in": "r²SCAN", "starting_structure": "a calculated one from the Alexandria database"}, "ground_state": {"method": "r²SCAN", "program": "our DFT code", "energy_above_hull_meV_per_atom": 55, "magnetic_order": "antiferromagnetic"}, "run_times": {"this_property": ["Our DFT code, r²SCAN single point with Bader charges (16 atoms, 432 k-points, spin-polarised): 56 s on 16 vCPUs (AMD EPYC)."]}}